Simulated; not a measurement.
{"formula": "BaLa2Ni9", "space_group": "R-3m", "property": "electric field gradients and quadrupole couplings", "method": {"name": "r²SCAN", "program": "our DFT code", "known_error": "In our tests on 74 crystals, none a known magnet or with a U, 83 quadrupole couplings lay typically 10% from the measured ones, but small ones can be far off, and in four salts with nearly degenerate d orbitals Fe's Mössbauer splittings were mostly 1.6 to 3 times too large."}, "notes": ["The gradients are for atoms at rest. Vzz is the tensor's principal value of largest size. A coupling is the size of eQVzz/h, for the isotope's tabulated quadrupole moment Q (Stone, IAEA, INDC(NDS)-0833, 2021). A site's number counts its element's sites in the structure's order.", "The gradients are those of the magnetic state, whose order, uneven filling of the orbitals or slight distortion can give a site a gradient or an asymmetry that the structure's symmetry forbids. Where it makes a site's atoms differ, the largest is given. An NQR line leaves out the hyperfine field of that order, which would split it."], "caution": "Some of these results are doubtful; see the notes after them.", "structure": {"cell": {"a": 5.104, "c": 24.54}, "sites": [["Ba", "3a", 0, 0, 0], ["La", "6c", 0, 0, 0.1371], ["Ni", "3b", 0, 0, 0.5], ["Ni", "6c", 0, 0, 0.3317], ["Ni", "18h", 0.1674, 0.8326, 0.2521]], "relaxed_in": "r²SCAN", "starting_structure": "a guess, made by putting other elements into a known structure and scaling its cell"}, "values": {"sites": {"Ba": {"Vzz_1e21_V_per_m2": 14.2, "asymmetry": 0.0, "isotope": "137Ba", "quadrupole_coupling_size_MHz": 81.1, "highest_NQR_line_MHz": 40.6}, "La": {"Vzz_1e21_V_per_m2": 1.45, "asymmetry": 0.0, "Vzz_axis": "along c", "isotope": "139La", "quadrupole_coupling_size_MHz": 7.22, "highest_NQR_line_MHz": 1.55}, "Ni1": {"Vzz_1e21_V_per_m2": -4.06, "asymmetry": 0.0, "isotope": "61Ni", "quadrupole_coupling_size_MHz": 15.9, "highest_NQR_line_MHz": 7.96}, "Ni2": {"Vzz_1e21_V_per_m2": -1.22, "asymmetry": 0.0, "isotope": "61Ni", "quadrupole_coupling_size_MHz": 4.76, "highest_NQR_line_MHz": 2.38}, "Ni3": {"Vzz_1e21_V_per_m2": -3.58, "asymmetry": 0.75, "isotope": "61Ni", "quadrupole_coupling_size_MHz": 14.0, "highest_NQR_line_MHz": 7.65}}}, "ground_state": {"method": "r²SCAN", "program": "our DFT code", "energy_above_hull_meV_per_atom": 121, "magnetic_order": "ferromagnetic", "kind_of_order_is_decided_in_this_method": false}, "notes_on_the_results": {"notes": ["The gradient at Ni1, Ni2 and Ni3 is less sure than the known error says. In our repeats of gradients over 0.3 × 10²¹ V/m² that passed our other checks, our DFT code's and VASP's sizes differed by over a quarter at 17 of 48 sites of Ni and 12 of 44 of Ir, against 4% of all others.", "At Ba, Ni1, Ni2 and Ni3, a coarser mesh of k-points may change the gradient by up to a quarter, or by 0.04 × 10²¹ V/m² where it is small.", "The remaining notes are on the crystal's structure and ground state.", "The magnetic order is undecided, since the lowest states are too close to rank with confidence. DFT often gives a metal weak moments that the real one lacks, so this one's may not be real."]}, "run_times": {"this_property": ["Our DFT code, r²SCAN single point with electric field gradients, 2 runs (12 atoms, spin-polarised): 57 s (1,323 k-points) and 84 s (500 k-points) on 16 vCPUs."]}}